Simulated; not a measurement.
{"formula": "CuF2", "space_group": "P2_1/c", "property": "electronic permittivity and Born charges", "method": {"name": "HSE06 perturbation theory, with the ions held, on the structure from r²SCAN, in its magnetic order", "program": "dft", "known_error": "In our tests of HSE06 on 15 magnetic insulators, beside four in which it gave no value or didn't finish, the electronic permittivity was typically 6% from the measured one, and no crystal's mean error was much over 10%, except in two compounds of Eu, whose values were 20 and 51% too high."}, "notes": ["The indices and the reflectance, at normal incidence, hold well below the gap and above the vibrations, and the polarisability is by Clausius and Mossotti's relation. A single permittivity is a mean over directions, and the single index and the reflectance follow from the mean electronic permittivity. The principal indices are listed lowest first, and the birefringence is their spread.", "Tensors have x along a and y in the plane of a and b, and a Born tensor is that of the atom at its site's listed position, with a row for each direction of the field.", "The structure's stability wasn't tested in HSE06.", "The remaining notes are on the crystal's structure and ground state.", "r²SCAN can choose the wrong magnetic order, or give one to a crystal that really has none."], "caution": "Some of these results are doubtful; see the notes after them.", "structure": {"cell": {"a": 3.331, "b": 4.528, "c": 5.303, "beta": 120.58}, "sites": [["Cu", "2a", 0, 0, 0], ["F", "4e", 0.2483, 0.1993, 0.7904]], "relaxed_in": "r²SCAN", "starting_structure": "a measured one from the Crystallography Open Database"}, "values": {"electronic_permittivity": 2.51, "refractive_index": 1.58, "principal_refractive_indices": [1.53, 1.591, 1.628], "birefringence": 0.097, "reflectance_below_the_gap": 0.051, "electronic_polarisability_Å3_per_formula_unit": 2.75, "electronic_permittivity_tensor": [[2.45, 0, -0.15], [0, 2.53, 0], [-0.15, 0, 2.54]], "born_charges_e": [{"site": "Cu", "mean": 2.18, "tensor": [[2.12, 0.09, -0.21], [0.23, 2.2, 0.21], [-0.22, 0.23, 2.21]]}, {"site": "F", "mean": -1.09, "tensor": [[-1.06, -0.1, 0.11], [-0.09, -1.1, 0.49], [0.11, 0.49, -1.1]]}]}, "ground_state": {"method": "r²SCAN", "program": "dft", "energy_above_hull_meV_per_atom": 0, "magnetic_order": "antiferromagnetic"}, "notes_on_the_results": {"notes": ["Where the gap without exact exchange is narrow or closed, as it is here, HSE06's electronic permittivity can be far off.", "The remaining notes are on the crystal's structure and ground state.", "Only estimates put some other structures of this formula higher, so one may still be lower. They rest partly on a stored DFT result in the DFT code's r²SCAN, and partly on a structure that a learned potential relaxed, and DFT didn't.", "Without a U, the gap in r²SCAN of a compound with moments on an open d shell can be several times too narrow."]}, "run_times": {"this_property": ["HSE06 single point (12 atoms, 36 k-points, spin-polarised): 50 s on 16 vCPUs (AMD EPYC).", "HSE06 DFPT permittivity and Born charges with their ground state (12 atoms, 36 k-points, spin-polarised): 7.1 min on 16 vCPUs (AMD EPYC).", "Together these used 2.1 vCPU-hours."]}}